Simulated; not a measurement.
{"formula": "TeSe2", "space_group": "C2", "property": "lattice thermal conductivity", "of": {"temperature_K": 600}, "method": {"name": "the phonons' Boltzmann equation with three-phonon, four-phonon and isotope scattering, and wave-like tunnelling between branches, on forces from r²SCAN+rVV10", "program": "The DFT code, phono3py 4.13 and FourPhonon 1.3, with our own scripts for the force constants", "known_error": "In our test of r²SCAN+rVV10 near 300 K on 14 crystals of layers or chains, and none of molecules, it was typically a factor of 1.4 from the measured value, and mostly too high."}, "notes": ["Te and Se are ordered here on sites with like surroundings, over which a real sample may mix them at random. The conductivity is the ordered model's. Scattering by disorder is left out, so the disordered alloy's may be several times lower, above all where it mixes unlike masses.", "The conductivity is a mean over directions, for the perfect lattice as it is at 0 K, whether or not that survives to this temperature.", "The force constants were fitted to the forces in 252 randomly displaced supercells, with Born charges found by perturbation theory with r²SCAN.", "Across weak bonds the value is the least sure: in three layered crystals, other random supercells moved it by 11 to 24%, and the ratio of the best direction to the worst by up to 37%.", "The strongest bonds set the cubic forces' share, which says little of a loosely held atom.", "The carriers' medians are weighted by the heat that each mode carries, and that of the free path needn't be the product of the other two. These medians follow whichever modes still carry the heat, so more scattering can raise them.", "The carriers' speed along a direction is only its part that way, and the figures that name no direction are of the mean.", "Branches are counted from the lowest at each wavevector.", "The phonons' mesh has 5,610 wavevectors, and a listed mode's share of the heat is that of all its equivalent wavevectors together. The modes nearest Γ also stand for the longer waves that the mesh misses, so their shares, and those of the lowest frequencies, depend on the mesh.", "Tunnelling between branches is in the conductivity, and is left out of the shares of the heat and of the medians.", "The grains' walls are taken to scatter every phonon. The values by axis within one grain have the bulk crystal's tunnelling.", "Wavevectors q are in the reciprocal axes of the conventional cell.", "The values leave out spin–orbit coupling.", "The remaining notes are on the crystal's structure and ground state.", "Without spin–orbit coupling, a narrow gap in r²SCAN+rVV10 of a compound of Sb, Te, Hg or Tl can be too wide as well as too narrow."], "caution": "Some of these results are doubtful; see the notes after them.", "values": {"conductivity_W_per_m_K": 1.0, "conductivity_by_axis_W_per_m_K": {"a": 0.54, "b": 0.76, "c": 1.8}, "isotopically_pure_conductivity_W_per_m_K": 1.0, "conductivity_in_100_nm_grains_W_per_m_K": 0.89, "conductivity_by_axis_within_one_100_nm_grain_W_per_m_K": {"a": 0.47, "b": 0.68, "c": 1.5}, "frequency_below_which_heat_is_carried_in_100_nm_grains_cm-1": {"50%": 38, "90%": 86}, "percent_of_heat_by_the_lowest_three_branches_in_100_nm_grains": 89, "lattice_thermal_diffusivity_mm2_per_s": 0.72, "isochoric_heat_capacity_MJ_per_m3_K": 1.43, "heat_carriers": {"median_free_path_nm": 8.2, "median_speed_km_per_s": 1.8, "median_lifetime_ps": 4.4, "percent_of_heat_capacity_that_carries_half_the_heat": 2.4}, "heat_carriers_along_the_best_direction": {"median_speed_km_per_s": 1.6, "median_lifetime_ps": 4.6, "percent_of_heat_capacity_that_carries_half_the_heat": 1.5}, "heat_carriers_along_the_worst_direction": {"median_speed_km_per_s": 0.98, "median_lifetime_ps": 4.5, "percent_of_heat_capacity_that_carries_half_the_heat": 1.4}, "frequency_below_which_heat_is_carried_cm-1": {"50%": 35, "90%": 66}, "percent_of_heat_by_frequency_cm-1": {"0 to 20": 20, "20 to 40": 39, "40 to 60": 28, "60 to 80": 3, "80 to 100": 2, "100 to 120": 5, "over 120": 2}, "percent_of_heat_by_branch": {"1": 31, "2": 31, "3": 28, "4": 2, "5": 4, "6": 2, "7 to 9": 1}, "modes_that_carry_the_most_heat": [{"branch": 3, "at": "q = (0, 0, 1/15)", "equivalent_wavevectors": 2, "frequency_cm-1": 16, "speed_km_per_s": 3.7, "lifetime_ps": 68, "percent_of_heat": 3.0}, {"branch": 2, "at": "q = (1/11, 1/17, 0)", "equivalent_wavevectors": 4, "frequency_cm-1": 11, "speed_km_per_s": 2.9, "lifetime_ps": 21, "percent_of_heat": 1.0}, {"branch": 3, "at": "q = (1/11, 1/17, 1/15)", "equivalent_wavevectors": 4, "frequency_cm-1": 23, "speed_km_per_s": 3.4, "lifetime_ps": 16, "percent_of_heat": 1.0}, {"branch": 3, "at": "q = (0, 1/17, 1/15)", "equivalent_wavevectors": 4, "frequency_cm-1": 22, "speed_km_per_s": 3.6, "lifetime_ps": 12, "percent_of_heat": 1.0}, {"branch": 1, "at": "q = (1/11, 1/17, 0)", "equivalent_wavevectors": 4, "frequency_cm-1": 8, "speed_km_per_s": 2.5, "lifetime_ps": 24, "percent_of_heat": 0.9}, {"branch": 2, "at": "q = (1/11, 0, 0)", "equivalent_wavevectors": 2, "frequency_cm-1": 7, "speed_km_per_s": 2.4, "lifetime_ps": 50, "percent_of_heat": 0.9}, {"branch": 3, "at": "q = (1/11, 0, −1/15)", "equivalent_wavevectors": 2, "frequency_cm-1": 19, "speed_km_per_s": 3.4, "lifetime_ps": 24, "percent_of_heat": 0.8}, {"branch": 2, "at": "q = (0, 1/17, 1/15)", "equivalent_wavevectors": 4, "frequency_cm-1": 12, "speed_km_per_s": 2.5, "lifetime_ps": 20, "percent_of_heat": 0.8}], "heat_capacity_weighted_anharmonic_linewidth_percent_of_frequency": 5.1, "that_linewidth_without_four_phonon_scattering_percent": 3.3, "cubic_forces_at_classical_thermal_displacements_percent_of_harmonic": 29, "four_phonon_percent_of_heat_carrying_phonons_scattering": 14, "tunnelling_percent_of_conductivity": 7}, "structure": {"cell": {"a": 7.6, "b": 4.257, "c": 5.345, "beta": 91.11}, "sites": [["Te", "2a", 0, 0, 0], ["Se", "4c", 0.1157, 0.6172, 0.6599]], "relaxed_in": "r²SCAN+rVV10", "starting_structure": "a calculated one from the Materials Project"}, "ground_state": {"method": "r²SCAN+rVV10", "program": "dft", "energy_above_hull_meV_per_atom": 0, "magnetic_order": "none"}, "notes_on_the_results": {"notes": ["The conductivity would be 18% higher without four-phonon scattering, and 2% lower in the relaxation-time approximation.", "Our own correction for the longest sound waves, which phono3py's mesh samples poorly, gives 6% of the conductivity.", "Tunnelling isn't calculated again for the mean values without four-phonon scattering, with one isotope of each element and in grains, but is held at 0.07 W/(m K).", "By the fitted force constants, the lowest optical mode at Γ is 102 cm⁻¹, moving the atoms mostly along a, with 56% of its kinetic energy on Se and 44% on Te; and the lowest mode of the waves that double the cell, at the zone-boundary point q = (1, 0, 0), is 42 cm⁻¹, moving the atoms mostly along b, with 58% of its kinetic energy on Te and 42% on Se.", "At 600 K its phonons are strongly damped. Heat then also shifts their frequencies, which is left out, and can change the value by a third or more.", "A separate calculation of its harmonic spectrum, by frozen waves, found no imaginary mode at its own wavevectors."]}, "run_times": {"this_property": ["Drawing of randomly displaced supercells: 2 s on 4 vCPUs (AMD EPYC).", "r²SCAN+rVV10 single point, 256 runs: from 9 s (18 atoms, 24 k-points) to 46 s (24 atoms, 36 k-points) on 16 vCPUs (AMD EPYC), summing to 84 min.", "r²SCAN DFPT permittivity and Born charges with their ground state (3 atoms, 240 k-points, further k-points of its own for the field's response): 3.6 min on 4 vCPUs (AMD EPYC 7R43).", "phono3py and FourPhonon, phonon Boltzmann transport with three-phonon scattering and randomly sampled four-phonon processes, after a fit of force constants to given forces (3 atoms, 5,610 three-phonon q-points): 12 min on 16 vCPUs (AMD EPYC).", "Together these used 26 vCPU-hours."]}}